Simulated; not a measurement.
{"subject": "α-Ga₂O₃ with In on 1.56% of the Ga sites (6.5×10²⁰ cm⁻³)", "series": ["Dopants on 1.56% of the Ga sites of α-Ga₂O₃ (6.5×10²⁰ cm⁻³)", "In on Ga in α-Ga₂O₃"], "host": {"name": "α-Ga₂O₃", "space_group": "R-3c", "conventional_vectors_ang": {"a": [4.986, 0.0, 0.0], "b": [-2.493, 4.318, 0.0], "c": [0.0, 0.0, 13.444]}, "about": "Its lattice was relaxed beforehand in our DFT code, with r²SCAN.", "conduction_edge_at": "Γ", "valence_edge_at": "0.45 of the way from Γ to X"}, "cell": {"about": "One neutral dopant in a periodic cell with the undoped lattice, so the dopants form an ordered array, all of them substitutional, with no pairs, clusters or compensating defects. It doesn't show whether so much can be dissolved, or how much of it would be active in a real sample. In particular, one neutral dopant can't form a negative DX centre by taking another's electron.", "formula": "Ga63O96In", "nearest_dopants_apart_ang": 12.4, "vectors_ang": [[9.971, 5.757, 4.481], [-9.971, 5.757, 4.481], [0.0, -11.514, 4.481]]}, "structure": {"method": "r²SCAN in VASP 6.6.1 (our patched build), on a k-mesh of 3×3×3, through Γ, with our own optimiser. PBEsol first relaxed 6 starts with no symmetry in a cell of 80 atoms: the dopant on its site, with its neighbours moved out or in, with a bond broken in either of two ways, and shaken. r²SCAN then relaxed the lowest few there, each with the symmetry that it nearly had, and the best once more with no symmetry and a bond stretched. The lowest, and up to three others that might be lower at this concentration, were then relaxed in this cell. A form with less symmetry is taken only if it's lower by about 0.03 eV. In r²SCAN, a dopant whose valence differs from the replaced atom's began with a moment, and unless one is given lost it, or was lower without it. A hybrid's own relaxation, which wasn't run, might trap a carrier that this leaves free.", "site": "Ga site, beside 6 O", "point_group": "3", "keeps_the_site's_symmetry": true, "dopant's_move_ang": 0.08, "bonds_ang": ["O 2.052", "O 2.052", "O 2.052", "O 2.201", "O 2.201", "O 2.201"], "the_replaced_atom's_bonds_ang": ["O 1.927", "O 1.927", "O 1.927", "O 2.071", "O 2.071", "O 2.071"], "atoms_near_the_dopant_ang": ["In 0.000 0.000 0.000", "O -1.892 0.137 -0.784", "O 1.064 1.570 -0.784", "O 0.828 -1.706 -0.784", "O -0.753 -1.370 1.550", "O -0.810 1.337 1.550", "O 1.563 0.033 1.550", "Ga 0.000 0.000 2.927", "Ga -2.534 1.454 0.681", "Ga 0.008 -2.922 0.681", "Ga 2.527 1.467 0.681", "Ga -2.527 -1.470 -1.595", "Ga -0.010 2.923 -1.595", "Ga 2.537 -1.453 -1.595", "O -1.510 -2.875 -0.741", "O -1.735 2.745 -0.741", "O 3.245 0.129 -0.741", "O 1.732 -0.127 -2.972", "O -0.976 -1.437 -2.972", "O -0.756 1.564 -2.972", "Ga 2.500 1.462 -2.172", "Ga 0.016 -2.897 -2.172", "Ga -2.517 1.434 -2.172", "Ga -2.498 -1.452 2.331", "Ga -0.008 2.889 2.331", "Ga 2.506 -1.437 2.331", "O -3.479 -0.008 1.500", "O 1.733 3.017 1.500", "O 1.747 -3.009 1.500", "Ga 0.000 0.000 -3.815", "O 0.987 -1.436 3.747", "O 0.750 1.572 3.747", "O -1.737 -0.137 3.747"]}, "lattice_strain": {"method": "r²SCAN in VASP 6.6.1 (our patched build): the doped cell's stress, less the undoped cell's and corrected for the plane waves' cutoff and the forces left on its atoms, over the host's stiffness. This is the strain that would free the cell, to first order, averaged over the dopant's orientations. It includes the free carriers' own effect. The bands below are at the undoped lattice, and the gap's further change is the undoped host's under this strain, in r²SCAN.", "known_error": "Against measured lattices, for 17 dopants in Si, Ge, diamond, GaAs, GaSb and two oxides, the median error in the strain over the dopants' density was 0.25 Å³, or 9%, with every sign right, which passed our check. In those oxides, Nb's in SrTiO₃ was 1% too large, and Sn's in In₂O₃ 37% too small. It has no layered host.", "mean_linear_strain_percent": 0.156, "by_axis_percent": {"across c": 0.169, "along c": 0.129}, "linear_strain_over_the_dopants'_density_ang3": 2.4, "gap's_further_change_eV": -0.053}, "bands": {"method": "Each method is a self-consistent run in VASP 6.6.1 (our patched build) on the structure above, with a Gaussian smearing of 0.08 eV and no spin–orbit coupling. Our own script unfolds its orbitals by projecting them on the host's Bloch states. A doped cell's band edge is where most of the weight of the host's edge state has gone, so the dopant's own states may lie in the gap beyond it. Where the dopant splits degenerate states, an edge or valley is the mean of those that fold onto one k-point of the cell. Changes are from the same cell with no dopant, and an edge's own shift is against the mean potential at the cores of the host's atoms beyond the dopant's neighbours. A share on an atom is that of the weight within all the atoms' spheres. Carriers count as free where over half of their orbital (or 35%, if that gives a whole number of them) lies on the host's few states nearest the edge, or nearly all on its nearest dozen, and the edge itself holds some. Two filled orbitals that share one such state evenly count as one. The plane waves reach 430 eV, with the PAW files Ga_d_GW, In_d_GW and O_GW. The array folds host states near the conduction edge onto each other, and the dopant's self-consistent potential mixes them. The scattering potential is the root-mean-square matrix element between those that first become nearly level, about 1.04 eV from the edge and 0.59 Å⁻¹ apart, times the cell's volume. Where a second band is nearly level at the same wavevector, the mean includes the element with it too, which may be zero by symmetry. In the Born approximation the rate of scattering between them goes as its square. It isn't a mobility, and says nothing of scattering between other states. It's left out where the dopant mixes them strongly with further levels.", "known_error": "For 11 isovalent dopants in tetrahedral hosts and In₂O₃, HSE06's change of gap, with the lattice free, always had the measured sign, and a median error of 0.02 eV, or 18% (15 to 34% in the meta-GGAs). It missed our check on the differences between one host's dopants. In our tests on F in ZnO and Al in Si, a cutoff of 620 eV with finer grids moved the meta-GGAs' change of gap, Fermi level and mass by at most 1%. For Al in 54 atoms of Si, a finer k-mesh moved HSE06's by 3%, 1% and under 1%. The array's shape matters. For 147 dopants in two shapes of cell, scaled to one concentration, r²SCAN's change of gap differed by a median of 0.012 eV (28% of it), and for one in ten by over 0.04 eV, or more than its own size. ", "r²SCAN, a meta-GGA": {"k_mesh": "3×3×3, through Γ", "spin": "It was run without spin.", "outcome": "It gives no free carriers.", "undoped_gap_eV": 3.513, "gap_change_eV": 0.004, "conduction_edge": {"shift_eV": 0.002, "weight_kept_percent": 100, "on_the_dopant_percent": 1.5}, "valence_edge": {"shift_eV": -0.002, "weight_kept_percent": 99, "on_the_dopant_percent": 0.8}, "gap_between_the_cell's_filled_and_empty_bands_at_the_k_points_run_eV": 3.509, "conduction_band_at_the_level_that_one_electron_for_each_dopant_would_reach": {"slope_over_the_undoped_band's": 1.0, "with_only_the_seven_nearest_put_down_to_the_array": 1.0, "with_the_array's_own_slowing": 1.0, "weight_kept_percent": 100, "on_the_dopant_percent": 1.5, "mostly_in_its_shell": "s", "on_the_replaced_atom_when_undoped_percent": 0.8}, "scattering_potential_for_electrons_eV_ang3": 24.0}, "TASK, a meta-GGA made for band gaps": {"k_mesh": "3×3×3, through Γ", "spin": "It was run without spin.", "outcome": "It gives no free carriers.", "undoped_gap_eV": 4.573, "gap_change_eV": 0.004, "conduction_edge": {"shift_eV": 0.003, "weight_kept_percent": 100, "on_the_dopant_percent": 1.2}, "valence_edge": {"shift_eV": -0.001, "weight_kept_percent": 99, "on_the_dopant_percent": 1.0, "split_between": [{"shift_eV": -0.124, "weight_percent": 8}, {"shift_eV": 0.01, "weight_percent": 91}]}, "gap_between_the_cell's_filled_and_empty_bands_at_the_k_points_run_eV": 4.566, "conduction_band_at_the_level_that_one_electron_for_each_dopant_would_reach": {"slope_over_the_undoped_band's": 1.0, "with_only_the_seven_nearest_put_down_to_the_array": 1.0, "with_the_array's_own_slowing": 1.0, "weight_kept_percent": 100, "on_the_dopant_percent": 1.3, "mostly_in_its_shell": "s", "on_the_replaced_atom_when_undoped_percent": 0.9}, "scattering_potential_for_electrons_eV_ang3": 27.0}, "LAK, a meta-GGA made for gaps and bonding": {"k_mesh": "3×3×3, through Γ", "spin": "It was run without spin.", "outcome": "It gives no free carriers.", "undoped_gap_eV": 3.834, "gap_change_eV": 0.006, "conduction_edge": {"shift_eV": 0.004, "weight_kept_percent": 100, "on_the_dopant_percent": 1.5}, "valence_edge": {"shift_eV": -0.002, "weight_kept_percent": 99, "on_the_dopant_percent": 0.8}, "gap_between_the_cell's_filled_and_empty_bands_at_the_k_points_run_eV": 3.833, "conduction_band_at_the_level_that_one_electron_for_each_dopant_would_reach": {"slope_over_the_undoped_band's": 1.0, "with_only_the_seven_nearest_put_down_to_the_array": 1.0, "with_the_array's_own_slowing": 1.0, "weight_kept_percent": 100, "on_the_dopant_percent": 1.5, "mostly_in_its_shell": "s", "on_the_replaced_atom_when_undoped_percent": 0.9}, "scattering_potential_for_electrons_eV_ang3": 24.0}, "no_result": {"HSE06": "It wasn't run in this cell."}, "agreement": "The methods agree on the number of free carriers. At the undoped lattice the gap changes by no more than 0.01 eV in r²SCAN, TASK and LAK."}, "run_times": ["PBEsol relaxation of a doped cell in VASP, 6 runs (80 atoms): 243 to 481 s each on 8 vCPUs (AMD EPYC).", "r²SCAN relaxation of a doped cell in VASP, 3 runs (80 to 160 atoms): 1,481 to 3,865 s each on 32 vCPUs (AMD EPYC).", "r²SCAN bands of the doped cell in VASP (160 atoms): 2,289 s on 32 vCPUs (AMD EPYC).", "r²SCAN bands of the undoped cell in VASP (160 atoms): 2,200 s on 32 vCPUs (AMD EPYC).", "TASK bands of the doped cell in VASP (160 atoms): 4,408 s on 32 vCPUs (AMD EPYC).", "TASK bands of the undoped cell in VASP (160 atoms): 2,181 s on 32 vCPUs (AMD EPYC).", "LAK bands of the doped cell in VASP (160 atoms): 2,582 s on 32 vCPUs (AMD EPYC).", "LAK bands of the undoped cell in VASP (160 atoms): 1,767 s on 32 vCPUs (AMD EPYC).", "r²SCAN stress of the doped cell in VASP (160 atoms): 3,135 s on 32 vCPUs (AMD EPYC).", "r²SCAN stress of the undoped cell in VASP (160 atoms): 3,319 s on 32 vCPUs (AMD EPYC)."]}